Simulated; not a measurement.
{"title": "Diffusion of Mg through ZrSi₂, by Si vacancies", "series": ["Guests in ZrSi₂, on the Si site", "Mg in silicides, on a non-metal's site"], "method": "Plane-wave PAW DFT in our DFT code, in a neutral periodic cell of the ideal crystal, of fixed size, at 0 K, with no zero-point energy or spin–orbit coupling. The learned potential PET-MAD-S 1.6 proposed starting structures, and gives none of the values. r²SCAN relaxed them with quicker settings: a 2×2×2 k-mesh, a smearing of 0.2 eV, coarser grids, larger cores for a host's late metals, and plane waves that fade out around 390 eV. r²SCAN's energies are single points at those structures, on a 5×5×5 mesh (interpolated from a coarser one) with that cutoff at 390 eV and a search for lower electronic and magnetic states, and are extrapolated from a smearing of 0.1 eV to none. PBEsol, RPBE and optB86b-vdW gave single points on the coarse mesh, with spin only where r²SCAN has moments and with those structures stretched to each one's own lattice, and take r²SCAN's correction for the mesh.", "search": "The potential found 32 forms and tried 86 paths between them. r²SCAN then made 19 relaxations, screened the saddles that could matter by single points, and made 10 climbing-image elastic bands, from bent starts. No saddle's vibrations were calculated. The search allows one vacancy, within 5.1 Å of the guest, and at most one host atom on a wrong site, so it leaves out clusters of vacancies. This is diffusion through the perfect lattice, while in a real film grain boundaries are often much faster.", "definitions": "The migration barrier is the highest saddle of the lowest path found on which the guest can travel without end, over the defect's lowest form. The pair has to travel as a whole, so the vacancy must also get round the guest, or leave it and come back. A binding energy is positive where the two attract. The activation energies are the highest saddle over the lone guest on its site, with and without the cost of making the vacancy, and hold at low temperature while few guests are paired. But where a vacancy costs less than the binding energy, most guests on these sites are paired in equilibrium, so the one with equilibrium vacancies counts from the pair, and equals the migration barrier. Clusters aren't allowed for. A guest that prefers another sort of site has to pay that difference too. A removed host atom goes to a reservoir at either of two limits. Each is where the host meets that pure element (hexagonal close-packed Zr; diamond-cubic Si) or, if that comes first, where the other element's vacancies cost nothing. Each method has its own limits, which are named as in r²SCAN. These are outer bounds, which ignore antisites, the host's other compounds and any that the guest would form. A relaxation volume is by how much the defect would swell the crystal at a fixed shape (which the bulk modulus also assumes), and directions are on the conventional cell's three axes.", "known_errors": "Against measurements, the main method's activation energies with equilibrium vacancies, taken at a pure element's chemical potential or midway between the two and not at these records' narrower limits, were 51% off on average (2.25 eV, and at worst 101% too high, for Mo in MoSi₂) for 10 cases in TiC, ZrC, NbC, NiAl, MoSi₂, TiSi₂, CoSi₂ and TiN, and 9 were too high. That misses our mark for the values. The other functionals erred alike. The cell's size and the search's limits explain a part. The rest, which wasn't tested, is probably that real samples are off stoichiometry, and diffuse by clusters of defects or along boundaries. So diffusion in a real film may be many decades faster. The barrier wasn't checked apart from the other terms. In tests, a final mesh 1.6 times as dense moved 9 barriers by 0.01 eV on average (0.4% of their size, and 0.03 eV at most), and 21 vacancies' formation energies by 0.03 eV on average (1.4% of their size, and 0.13 eV at most). Cells of twice the size moved 14 barriers by 0.09 eV on average (3.0% of their size, and 0.39 eV at most), and 12 vacancies' formation energies by 0.07 eV on average (2.3% of their size, and 0.29 eV at most). VASP in our DFT code's place moved 7 barriers by 0.01 eV on average (0.3% of their size, and 0.02 eV at most), and 4 vacancies' formation energies by 0.01 eV on average (0.3% of their size, and 0.02 eV at most). The search can miss a lower path or form. Of 53 routes that a test searched again, twice as hard and with other potentials, 4 ended with a saddle or a resting form over 0.1 eV lower, and 2 with one that much higher, by up to 23% of the barrier. Binding energies are less sure in proportion. The denser mesh moved 7 of them by 0.03 eV on average (9% of their size, and 0.06 eV at most), and the larger cells moved 10 by 0.04 eV (10%, and 0.14 eV at most).", "host": {"name": "ZrSi₂", "structure": "ZrSi₂ type (C49)", "space_group": "Cmcm (63)", "r²SCAN lattice constants, Å": [3.688, 14.868, 3.666], "r²SCAN bulk modulus, GPa": 133, "supercell": "120 sites, at least 13.93 Å from their images", "formation energy, eV per atom": {"r²SCAN": -0.66, "PBEsol": -0.76, "RPBE": -0.63, "optB86b-vdW": -0.67}, "r²SCAN mean Bader charges, e": {"Zr": 1.44, "Si": -0.72}, "r²SCAN chemical potentials, in eV from the pure elements'": {"Zr-rich (where Si vacancies cost nothing)": {"Zr": -0.4, "Si": -0.79}, "Si-rich": {"Zr": -1.99, "Si": 0.0}}}, "values": {"migration barrier, eV": {"r²SCAN": 1.21, "PBEsol": 1.06, "RPBE": 1.03, "optB86b-vdW": 1.02}, "vacancy's formation energy, eV": {"against pure Si": {"r²SCAN": 0.79, "PBEsol": 1.18, "RPBE": 0.83, "optB86b-vdW": 1.02}, "Zr-rich (where Si vacancies cost nothing)": {"r²SCAN": 0.0, "PBEsol": 0.04, "RPBE": 0.0, "optB86b-vdW": 0.02}, "Si-rich": {"r²SCAN": 0.79, "PBEsol": 1.18, "RPBE": 0.83, "optB86b-vdW": 1.02}}, "activation energy with equilibrium vacancies, eV": {"Zr-rich (where Si vacancies cost nothing)": {"r²SCAN": 1.36, "PBEsol": 1.24, "RPBE": 1.16, "optB86b-vdW": 1.16}, "Si-rich": {"r²SCAN": 2.15, "PBEsol": 2.38, "RPBE": 1.99, "optB86b-vdW": 2.17}}, "binding energy of the lowest pair, eV": {"r²SCAN": -0.15, "PBEsol": -0.14, "RPBE": -0.13, "optB86b-vdW": -0.13}, "activation energy at a fixed concentration of vacancies, eV": {"r²SCAN": 1.36, "PBEsol": 1.2, "RPBE": 1.16, "optB86b-vdW": 1.15}, "the path's highest hop that moves the guest": {"in which": "the guest moves 1.68 Å", "its top over the lowest pair, eV": {"r²SCAN": 0.44, "PBEsol": 0.35, "RPBE": 0.35, "optB86b-vdW": 0.34}}, "directions": "That barrier is for travel along [0 0 1] or any equivalent. A vacancy that goes further than 5.1 Å from the guest wasn't tried, and might open more directions at that barrier.", "migration barrier within the (0 1 0) plane or any equivalent (an upper bound), eV": {"r²SCAN": 1.24, "PBEsol": 1.07, "RPBE": 1.06, "optB86b-vdW": 1.04}, "migration barrier in all three dimensions (an upper bound), eV": {"r²SCAN": 2.15, "PBEsol": 2.06, "RPBE": 2.02, "optB86b-vdW": 2.06}, "agreement": "r²SCAN, PBEsol, RPBE and optB86b-vdW put the migration barrier from 1.02 to 1.21 eV, a spread of 16% of r²SCAN's value."}, "rates": {"about": "Each is log₁₀ of a rate in s⁻¹, as ν exp(−E/kT) with that functional's energy. ν is 4.6 THz, the frequency in a sine-shaped well of the limiting hop's r²SCAN height, length and mass. That leaves out the entropy and the number of equivalent hops, which can add two or more decades, and an error of 0.1 eV is 0.75 decades at 400 °C.", "one pair's passages over the highest saddle": {"100 °C": {"r²SCAN": -3.7, "PBEsol": -1.6, "RPBE": -1.3, "optB86b-vdW": -1.1}, "400 °C": {"r²SCAN": 3.6, "PBEsol": 4.7, "RPBE": 4.9, "optB86b-vdW": 5.0}, "800 °C": {"r²SCAN": 7.0, "PBEsol": 7.7, "RPBE": 7.8, "optB86b-vdW": 7.9}}}, "the lowest form, in r²SCAN": {"form": "The guest is on a site of Si, 0.01 Å from its centre. Empty site: Si (5.1 Å from the guest).", "guest's nearest atoms' distances, Å": {"Si": [2.66, 2.67, 2.68, 2.69, 3.35, 3.36, 3.38, 3.39], "Zr": [2.92, 2.92, 2.92, 2.93]}, "guest's Bader charge, e": 1.5, "guest's Bader volume, Å³": 5.9, "guest's moment, μB": 0.0, "relaxation volume, Å³": 0.9, "atoms around the guest (x y z from it, Å)": "Si 1.90 0.00 -1.87; Si -1.90 -0.01 1.88; Si -1.91 -0.01 -1.88; Si 1.92 0.04 1.88; Zr 1.92 2.20 -0.02; Zr -1.93 2.19 0.01; Zr -0.01 -2.20 1.92; Zr -0.01 -2.20 -1.92; Si 0.00 2.83 -1.80; Si 1.79 -2.85 0.00; Si -1.81 -2.85 -0.01; Si 0.04 2.87 1.80"}, "the highest saddle, in r²SCAN": {"on a hop in which": "an atom of Si moves 2.53 Å", "that atom's nearest atoms' distances, Å": {"Zr": [2.63, 2.65, 3.36], "Si": [2.67, 2.78, 2.93, 3.11, 3.13], "Mg": [2.85]}, "guest's nearest atoms' distances, Å": {"Si": [2.66, 2.69, 2.85, 2.87, 3.06, 3.2, 3.43], "Zr": [2.87, 2.89, 3.01, 3.05]}, "guest's Bader charge, e": 1.5, "guest's Bader volume, Å³": 6.2, "guest's moment, μB": 0.0, "relaxation volume, Å³": 4.1, "atoms around the guest (x y z from it, Å)": "Si 2.06 -0.05 1.67; Si -1.73 0.00 -2.05; Si -2.69 0.15 0.92; Si 2.03 -0.03 -2.04; Zr -1.72 2.29 -0.26; Zr 0.25 -2.29 1.74; Zr 2.10 2.15 -0.20; Zr 0.19 -2.21 -2.10; Si -1.65 -2.57 -0.16; Si 0.16 2.77 1.59; Si 0.19 -0.04 3.42"}, "path": {"about": "Energies here are r²SCAN's with the quicker settings, over form A, which is the lowest with the final ones. These hops can be repeated without end, and each round advances the guest by 1.83 Å along [0 0 1] on average.", "forms": {"A": {"energy, eV": 0.0, "form": "The guest is on a site of Si, 0.01 Å from its centre. Empty site: Si (5.1 Å from the guest)."}, "B": {"energy, eV": 0.39, "form": "The guest is on a site of Si, 0.46 Å from its centre. Empty site: Si (2.1 Å from the guest)."}, "C": {"energy, eV": 0.57, "form": "The guest is on a site of Si, 0.02 Å from its centre. Empty site: Si (3.7 Å from the guest)."}}, "hops": [{"from": "B", "to": "C", "in which": "an atom of Si moves 2.53 Å", "top, eV": 1.18}, {"from": "C", "to": "B", "in which": "an atom of Si moves 2.53 Å", "top, eV": 1.18}, {"from": "B", "to": "B", "in which": "the guest moves 1.68 Å", "top, eV": 0.42}]}, "run_times": ["r²SCAN relaxation of the perfect supercell, in our DFT code (120 atoms): 83 s on 16 vCPUs (AMD EPYC).", "r²SCAN single points at the full cutoff, on the fine mesh with a search for lower electronic states, and on the coarse mesh, in our DFT code, 9 runs (119 to 120 atoms): 26 to 34 s each on one H100.", "single points in PBEsol, RPBE, optB86b-vdW, in our DFT code, 4 runs (119 to 120 atoms): 9 to 80 s each on one H100.", "relaxations of a reference crystal or molecule in each functional, in our DFT code, 8 runs (2 to 8 atoms): 5 to 55 s each on 8 vCPUs (AMD EPYC).", "a search for forms and paths with the learned potential PET-MAD-S 1.6, which only proposes structures (119 atoms): 1,168 s on 8 vCPUs (AMD EPYC).", "a stretch of the search for the lowest path, which is many r²SCAN relaxations and elastic bands, in our DFT code (119 atoms): 214 s on one H100.", "a search for single sites' forms with the learned potential PET-MAD-S 1.6, which only proposes structures, 2 runs (119 to 120 atoms): 181 to 481 s each on 4 vCPUs (AMD EPYC, Intel Xeon).", "r²SCAN relaxations of one site, in our DFT code, 2 runs (119 to 120 atoms): 388 to 427 s each on 8 vCPUs (AMD EPYC, Intel Xeon Platinum 8259CL)."]}